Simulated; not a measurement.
{"title": "C in place of Si, by its depth in Si(001)-2×1, with its top layer of Ge", "sort": "surface segregation", "process": "epitaxy on Si from the vapour, or its doping, pretreatment or contamination", "equation": "C (deep) + Si (shallow) → C (shallow) + Si (deep)", "surface": "Si(001)-2×1, with its top layer of Ge: rows of dimers, eight to a cell. It is clean.", "series": [{"series": "surface segregation, as the top layers change (dopant: C; crystal: Si; face: (001)-2×1; cover: none)", "what_changes": "the top layers", "here": "with its top layer of Ge, where the dopant replaces only Si, whose outermost layer is the buried second one"}, {"series": "surface segregation, as the dopant changes (crystal: Si; face: (001)-2×1; cover: none; top layers: with its top layer of Ge; where the dopant replaces only Si, whose outermost layer is the buried second one)", "what_changes": "the dopant", "here": "C"}], "method": {"slab": "The slab has 14 atomic layers, and was built at the bulk's r²SCAN+rVV10 lattice constants. Its lowest two layers are held, as is the underside's ending of H. The top's reconstruction and cover were chosen, and weren't tested against others. The dopant was relaxed from the lattice's sites. No other form, such as an interstitial, was searched for. For this record DFT relaxed all but the 64 held atoms of the slab's 256 (Ge₁₆Si₂₀₇CH₃₂), in a periodic cell of 15.37 by 15.37 Å at 90° (2.36 nm²) that is 32.5 Å high.", "dft": "Plane-wave PAW DFT in our DFT code, with a cutoff of 510 eV (around which the plane waves fade out), the single k-point (0.25, 0.25), Gaussian smearing of 0.02 eV and a dipole correction. Structures were converged on r²SCAN+rVV10's own forces, to 0.03 eV/Å unless a doubt says otherwise, by our optimiser, in which a learned potential only chooses the next point. Each energy is then a single point with a search for lower electronic states, magnetic ones included. The values in HSE06-D3(BJ), rev-vdW-DF2 and RPBE are such single points on r²SCAN+rVV10's structures, and not those methods' own minima or saddles. RPBE has no dispersion term, so can put a state that dispersion binds, as it does a large adsorbed molecule, far too high.", "search": "Each slab was relaxed by DFT from the built lattice, with no search for rebuilt forms, so a lower form may exist."}, "known_errors": ["This sort of step missed our check against measurements. Against 6 measured segregation enthalpies on Si(001) and Ge(001), r²SCAN+rVV10 was off by 0.29 eV on average (53% of their mean size), and too low in 4. On the same structures the error was 0.30 eV (53%) in HSE06-D3(BJ), 0.26 eV (47%) in rev-vdW-DF2, 0.28 eV (51%) in RPBE. Of 9 differences over 0.3 eV between those cases, r²SCAN+rVV10 had the right sign in 8, and was off by 0.39 eV (72%) on average. The references are all one laboratory's, from growth that may not have reached equilibrium, and no compound was checked.", "On our structures, mostly of non-metals, VASP's single points repeated 133 of r²SCAN+rVV10's barriers to 0.008 eV on average (1% of their mean size), and 159 reaction energies to 0.012 eV (1%). A finer k-mesh moved such values by under 0.01 eV on average (under 1%), and by 0.17 eV at most.", "Segregation energies can depend more on the k-mesh than that average, where the dopant gives a carrier. A dopant can also give its carrier to the surface's own states, and its energy then needn't have levelled off by the deep reference's layer.", "Energies are electronic ones, extrapolated to no smearing, with no zero-point, thermal or entropy terms and no spin–orbit coupling. They hold for this slab and coverage, and the slab's size wasn't varied for this case."], "values": [{"quantity": "segregation energy to the second atomic layer", "definition": "The neutral slab's energy with the C atom there, less that with it in the ninth atomic layer, so it's negative where the shallower site is favoured. There is one C atom to 236 Å² of the face, so neither state is the dilute bulk's.", "eV": {"r²SCAN+rVV10": -0.09, "HSE06-D3(BJ)": -0.06, "rev-vdW-DF2": -0.11, "RPBE": -0.16}, "agreement": "The slab's 3 methods with dispersion agree on the sign, and span 0.05 eV. RPBE, without dispersion, has the same sign as r²SCAN+rVV10."}, {"quantity": "segregation energy to the third atomic layer (between the dimer rows)", "definition": "As for the value before, at this site.", "eV": {"r²SCAN+rVV10": 0.22, "HSE06-D3(BJ)": 0.21, "rev-vdW-DF2": 0.13, "RPBE": 0.13}, "agreement": "The slab's 3 methods with dispersion agree on the sign, and span 0.09 eV, or 41% of r²SCAN+rVV10's value. RPBE, without dispersion, has the same sign as r²SCAN+rVV10."}, {"quantity": "segregation energy to the third atomic layer (under a dimer row)", "definition": "As for the value before, at this site.", "eV": {"r²SCAN+rVV10": -0.64, "HSE06-D3(BJ)": -0.58, "rev-vdW-DF2": -0.6, "RPBE": -0.6}, "agreement": "The slab's 3 methods with dispersion agree on the sign, and span 0.06 eV, or 9% of r²SCAN+rVV10's value. RPBE, without dispersion, has the same sign as r²SCAN+rVV10."}, {"quantity": "segregation energy to the fourth atomic layer (between the dimer rows)", "definition": "As for the value before, at this site.", "eV": {"r²SCAN+rVV10": 0.17, "HSE06-D3(BJ)": 0.17, "rev-vdW-DF2": 0.1, "RPBE": 0.11}, "agreement": "The slab's 3 methods with dispersion agree on the sign, and span 0.07 eV, or 41% of r²SCAN+rVV10's value. RPBE, without dispersion, has the same sign as r²SCAN+rVV10."}, {"quantity": "segregation energy to the fourth atomic layer (under a dimer row)", "definition": "As for the value before, at this site.", "eV": {"r²SCAN+rVV10": -0.56, "HSE06-D3(BJ)": -0.57, "rev-vdW-DF2": -0.51, "RPBE": -0.51}, "agreement": "The slab's 3 methods with dispersion agree on the sign, and span 0.06 eV, or 11% of r²SCAN+rVV10's value. RPBE, without dispersion, has the same sign as r²SCAN+rVV10."}, {"quantity": "segregation energy to the sixth atomic layer", "definition": "As for the value before, at this site.", "eV": {"r²SCAN+rVV10": -0.06, "HSE06-D3(BJ)": -0.06, "rev-vdW-DF2": -0.06, "RPBE": -0.06}, "agreement": "The slab's 3 methods with dispersion agree on the sign, and span 0.00 eV. RPBE, without dispersion, has the same sign as r²SCAN+rVV10."}], "states": {"about": "All of these are r²SCAN+rVV10's, unless a key names another method. An atom's number is its place in the cell, and a bonded neighbour is any atom within about 1.3 times the sum of the covalent radii, which at a saddle can be a mere contact. Bader's charges are left out where their basins were doubtful, and on a slab with covalent bonds between like atoms, where their signs can mislead. Löwdin's are on another scale, and are too positive by the electrons that their orbitals miss, as their mean shows. A slab's gap and edges are those of the whole thin slab at its k-points, surface states and underside included, so they aren't the material's own. Those points omit Γ, so they can overstate even the slab's gap, and serve only to compare states. The dipole is the whole cell's, and is positive where its positive end is on top.", "each": [{"state": "C in the second atomic layer", "formula": "Ge₁₆Si₂₀₇CH₃₂", "forms_relaxed_by_dft": 4, "bonded_neighbours_Å": {"C23": "Si39 1.94, Si38 1.95, Ge11 2.01, Ge7 2.19"}, "loewdin_charges_e": {"C23": -0.76, "mean of all atoms": 0.04}, "gap_eV": {"r²SCAN+rVV10": 0.68, "HSE06-D3(BJ)": 1.07}, "band_edges_from_the_vacuum_eV": {"r²SCAN+rVV10": {"highest_filled": -5.17, "lowest_empty": -4.49}, "HSE06-D3(BJ)": {"highest_filled": -5.3, "lowest_empty": -4.24}}, "dipole_e_Å": -0.07, "positions_Å": "Ge7 8.04 4.33 24.49; Ge11 8.45 7.54 23.84; C23 7.84 5.85 22.94; Si38 6.10 5.81 22.07; Si39 9.41 5.70 21.82"}, {"state": "C in the third atomic layer (between the dimer rows)", "formula": "Ge₁₆Si₂₀₇CH₃₂", "forms_relaxed_by_dft": 2, "bonded_neighbours_Å": {"C38": "Si22 2.00, Si23 2.00, Si54 2.01, Si58 2.01"}, "loewdin_charges_e": {"C38": -0.78, "mean of all atoms": 0.04}, "gap_eV": {"r²SCAN+rVV10": 0.69, "HSE06-D3(BJ)": 1.07}, "band_edges_from_the_vacuum_eV": {"r²SCAN+rVV10": {"highest_filled": -5.17, "lowest_empty": -4.48}, "HSE06-D3(BJ)": {"highest_filled": -5.3, "lowest_empty": -4.23}}, "dipole_e_Å": -0.08, "positions_Å": "Si22 4.09 5.68 22.94; Si23 7.44 5.85 22.94; C38 5.77 5.77 21.85; Si54 5.79 4.10 20.74; Si58 5.74 7.44 20.74"}, {"state": "C in the third atomic layer (under a dimer row)", "formula": "Ge₁₆Si₂₀₇CH₃₂", "forms_relaxed_by_dft": 2, "bonded_neighbours_Å": {"C39": "Si59 1.94, Si55 1.94, Si23 1.98, Si24 1.98"}, "loewdin_charges_e": {"C39": -0.83, "mean of all atoms": 0.04}, "gap_eV": {"r²SCAN+rVV10": 0.72, "HSE06-D3(BJ)": 1.1}, "band_edges_from_the_vacuum_eV": {"r²SCAN+rVV10": {"highest_filled": -5.2, "lowest_empty": -4.48}, "HSE06-D3(BJ)": {"highest_filled": -5.33, "lowest_empty": -4.23}}, "dipole_e_Å": -0.12, "positions_Å": "Si23 8.08 5.78 22.83; Si24 11.14 5.75 22.83; C39 9.61 5.77 21.57; Si55 9.61 4.11 20.55; Si59 9.60 7.42 20.55"}, {"state": "C in the fourth atomic layer (between the dimer rows)", "formula": "Ge₁₆Si₂₀₇CH₃₂", "forms_relaxed_by_dft": 2, "bonded_neighbours_Å": {"C58": "Si75 2.01, Si74 2.01, Si42 2.01, Si38 2.02"}, "loewdin_charges_e": {"C58": -0.77, "mean of all atoms": 0.04}, "gap_eV": {"r²SCAN+rVV10": 0.69, "HSE06-D3(BJ)": 1.08}, "band_edges_from_the_vacuum_eV": {"r²SCAN+rVV10": {"highest_filled": -5.17, "lowest_empty": -4.48}, "HSE06-D3(BJ)": {"highest_filled": -5.3, "lowest_empty": -4.22}}, "dipole_e_Å": -0.08, "positions_Å": "Si38 5.76 6.06 21.73; Si42 5.76 9.32 21.73; C58 5.78 7.69 20.54; Si74 4.16 7.69 19.34; Si75 7.39 7.69 19.35"}, {"state": "C in the fourth atomic layer (under a dimer row)", "formula": "Ge₁₆Si₂₀₇CH₃₂", "forms_relaxed_by_dft": 2, "bonded_neighbours_Å": {"C59": "Si43 1.97, Si39 1.97, Si75 1.98, Si76 1.99"}, "loewdin_charges_e": {"C59": -0.81, "mean of all atoms": 0.04}, "gap_eV": {"r²SCAN+rVV10": 0.65, "HSE06-D3(BJ)": 1.03}, "band_edges_from_the_vacuum_eV": {"r²SCAN+rVV10": {"highest_filled": -5.16, "lowest_empty": -4.52}, "HSE06-D3(BJ)": {"highest_filled": -5.29, "lowest_empty": -4.26}}, "dipole_e_Å": -0.09, "positions_Å": "Si39 9.62 6.07 21.52; Si43 9.62 9.30 21.52; C59 9.60 7.69 20.39; Si75 7.93 7.69 19.33; Si76 11.29 7.69 19.34"}, {"state": "C in the sixth atomic layer", "formula": "Ge₁₆Si₂₀₇CH₃₂", "forms_relaxed_by_dft": 2, "bonded_neighbours_Å": {"C87": "Si102 2.00, Si75 2.00, Si71 2.01, Si103 2.02"}, "loewdin_charges_e": {"C87": -0.78, "mean of all atoms": 0.04}, "gap_eV": {"r²SCAN+rVV10": 0.69, "HSE06-D3(BJ)": 1.08}, "band_edges_from_the_vacuum_eV": {"r²SCAN+rVV10": {"highest_filled": -5.16, "lowest_empty": -4.47}, "HSE06-D3(BJ)": {"highest_filled": -5.3, "lowest_empty": -4.22}}, "dipole_e_Å": -0.08, "positions_Å": "Si71 7.64 4.13 18.96; Si75 7.67 7.40 18.95; C87 7.66 5.77 17.79; Si102 6.04 5.76 16.62; Si103 9.33 5.77 16.67"}, {"state": "C in the ninth atomic layer", "formula": "Ge₁₆Si₂₀₇CH₃₂", "forms_relaxed_by_dft": 2, "bonded_neighbours_Å": {"C139": "Si122 2.01, Si151 2.01, Si155 2.01, Si123 2.01"}, "loewdin_charges_e": {"C139": -0.77, "mean of all atoms": 0.04}, "gap_eV": {"r²SCAN+rVV10": 0.69, "HSE06-D3(BJ)": 1.08}, "band_edges_from_the_vacuum_eV": {"r²SCAN+rVV10": {"highest_filled": -5.16, "lowest_empty": -4.48}, "HSE06-D3(BJ)": {"highest_filled": -5.3, "lowest_empty": -4.22}}, "dipole_e_Å": -0.07, "positions_Å": "Si122 6.04 7.69 14.86; Si123 9.33 7.69 14.89; C139 7.69 7.69 13.72; Si151 7.69 6.04 12.56; Si155 7.69 9.34 12.56"}]}, "run_times": ["r²SCAN+rVV10 relaxation in our DFT code, with the learned potential PET-MAD choosing the steps, 16 runs (256 atoms): 164 to 520 s each on 16 vCPUs (AMD EPYC, Intel Xeon).", "r²SCAN+rVV10 single point in our DFT code, with a search for lower electronic states, 16 runs (256 atoms): 291 to 568 s each on 16 vCPUs (AMD EPYC, AMD EPYC 9755, Intel Xeon, Intel Xeon 6975P-C).", "rev-vdW-DF2 single point in our DFT code, with a search for lower electronic states, 7 runs (256 atoms): 174 to 263 s each on 16 vCPUs (AMD EPYC, Intel Xeon, Intel Xeon 6975P-C).", "RPBE single point in our DFT code, with a search for lower electronic states, 7 runs (256 atoms): 142 to 290 s each on 16 vCPUs (AMD EPYC, Intel Xeon, Intel Xeon 6975P-C).", "a run of our DFT code that needed more memory, 7 runs (256 atoms): 342 to 693 s each on 16 vCPUs (AMD EPYC, Intel Xeon).", "HSE06-D3(BJ) single point in our DFT code, with a search for lower electronic states, 7 runs (256 atoms): 583 to 1,600 s each on 32 vCPUs (AMD EPYC, AMD EPYC 9755, Intel Xeon)."]}